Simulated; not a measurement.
{"step": "Al(CH3)2* + CoCl2* → Al(CH3)2Cl* + CoCl*", "face": "Co(0001)", "about": "Part of a network of reactions for the thermal atomic layer deposition of Co on itself. The slab was cut from the crystal at rev-vdW-DF2's lattice (a = 2.478, c = 4.003 Å), and is 6.0 Å thick, with its lowest 50% of atoms held. It's a magnet in rev-vdW-DF2, with up to 1.7 μB on an atom, and the learned potentials that proposed its structures take no spin. In rev-vdW-DF2's tests of this slab with Cl, CO and an adatom, a finer k-mesh than the energies' moved an energy of adsorption by up to 0.02 eV (1.2%), a wider cell (where the site was the same) by 0.01 eV (0.7%), and more held layers by 0.02 eV (0.9%), where the percentages are of those energies' mean size. r²SCAN+rVV10 makes the clean slab a stronger magnet than rev-vdW-DF2 does (1.80 μB an atom against 1.67), and can stand apart on it: counted from CH₄ and H₂, it puts a C atom 0.67 eV higher, against at most 0.13 on the pure metals without spin.", "method": "Plane-wave PAW DFT in our DFT code. rev-vdW-DF2 made the structures and vibrations, from starts that learned potentials proposed, and r²SCAN+rVV10, optB88-vdW and RPBE are single points on those structures. optB88-vdW is close kin to rev-vdW-DF2, so their agreement shows little, and RPBE has no dispersion, so it binds large fragments too weakly. A star marks what is adsorbed. Each fragment is alone in its cell on a clean face, where a film that grows is crowded and rough. Energies are electronic, with no zero-point energy unless they say so. The slab is Co64, with its lowest 32 atoms held, in a cell of 0.85 nm² by 22.5 Å, with a dipole correction. Its k-mesh is 2×2 shifted for structures and 3×3 shifted for energies, which are extrapolated from a Gaussian smearing of 0.2 eV. Each energy had a search for lower electronic states. rev-vdW-DF2's also tested for a magnet, and the other methods have spin only where it found one. Wavenumbers are with the slab held still, so by the reduced mass the stretch of a bond to one of its atoms is too low, by up to about half where that atom is much the lighter. Reactants and products are each at their lowest found, and apart, from runs that aren't among those timed here. For a metal complex that any cycle doses, a whole silane, H2, O2, O3 and N2O, that is only among the forms in which it lands from the gas. Atoms count as bonded within 1.22 times the sum of their covalent radii plus 0.1 Å, and hollows of different stacking aren't told apart.", "search": "The learned potential PET-MAD began 36 scans and 80 guesses with the bonds half made, and refined the lowest. Another learned potential climbed from 32 copies of the lowest tops. DFT tried 2 of the lowest paths, and a lower one may exist. Moves between sites and conformers are taken to be faster than the step. One calculator jumped between all these structures, which is the likely cause of any warning on its trajectory's energy.", "known_errors": ["Against 15 barriers of small molecules on Ru, Rh, Ir and NiAl, derived from measurements (three are those of functionals that match molecular beams, one of them RPBE), the mean absolute error was 0.41 eV (46% of the mean size) in rev-vdW-DF2, 0.50 (55%) in r²SCAN+rVV10, 0.35 (39%) in optB88-vdW and 0.16 (18%) in RPBE. On average rev-vdW-DF2 put the 7 from the gas 0.56 eV (77%) too low, the 5 splittings on the surface 0.29 eV (31%) too low and the 3 recombinations 0.28 eV (22%) too high. In rev-vdW-DF2, 29 differences between them of over 0.2 eV (0.87 on average) were 58% off, and 86% had the right sign. So rev-vdW-DF2 missed our pass mark (0.2 eV and 25%, with differences under 50% off and 85% right in sign). RPBE met it. Trends between faces are barely tested. No measured case had a halogen, a precursor or a large ligand, or was on Mo or a silicide.", "In all 26 whole reactions that were checked against tabulated enthalpies (of metal halides, carbonyls and RuO₄), all four methods put the way from the gaseous precursor to the film too far uphill, by a mean 1.6 to 1.9 eV a molecule (47% to 57% of the mean size). Their spread doesn't show this error, and how it's shared among the steps is unknown.", "A random 162 steps were searched again on PET-MAD alone, about three times as hard and from another seed. In rev-vdW-DF2 its top was over 0.1 eV lower (about 14% of a typical barrier) in 24, and that much higher in 11. Only 10 of the lower ones were converged saddles that lead to the products, and those were at most 0.5 eV lower.", "As a test of the program alone, VASP made r²SCAN+rVV10 single points on the same structures for 1099 steps of smaller fragments without spin. Its barriers differed from our DFT code's by a mean 0.004 eV (0.6% of their mean size), and by at most 0.03."], "outcome": "On the lowest proposed path DFT couldn't converge this step's saddle, so the barrier is only an estimate, which may be too high or too low. The top is no stationary point: DFT relaxed it with its reacting coordinates held where PET-MAD's path was highest, and with springs on any other bond within the adsorbate that was about to part. Its distances from the slab were held too, as a first relaxation slid away from that point or was otherwise unsound. ", "in_rev-vdW-DF2": {"apart": {"Al(CH3)2*": "Al to 3 Co; C to 1 Co", "CoCl2*": "Co to 4 Co; Cl to 1 Co (×2)", "CoCl*": "Co to 3 Co"}, "at_the_top": {"bonds_to_the_slab_Å": {"Al1–Co(s)": [2.37, 2.59, 2.84], "Co10–Co(s)": [2.16, 2.24, 2.66, 2.7], "Cl11–Co(s)": [2.22, 2.47], "Cl12–Co(s)": [2.23]}, "own_bonds_Å": {"Al1–C2": 1.98, "Al1–C6": 1.99, "Co10–Cl11": 2.22, "Co10–Cl12": 2.18}, "bader_charge_e": 0.02, "bader_charges_e": {"Al1": 2.04, "C2": -0.71, "C6": -0.7, "Co10": 0.41, "Cl11": -0.51, "Cl12": -0.51}, "work_function_eV": {"clean": 5.21, "with_it": 4.86}, "d_band_centre_of_the_bonded_atoms_when_clean_eV": -1.39, "moment_of_the_cell_μB": {"clean": 106.89, "with_it": 107.73}, "largest_move_of_a_slab_atom_Å": 0.18, "wavenumbers_cm-1": "76i 8i 35 49 53 70 85 92 125 140 145 157 194 212 226 237 252 332 537 549 556 607 625 695 1149 1158 1365 1368 1378 1391 2874 2910 2946 2981 2987 3001", "structure_Å": "Al1 0.00 0.00 2.09; C2 1.53 0.58 3.21; H3 2.52 0.35 2.80; H4 1.48 1.67 3.38; H5 1.45 0.09 4.20; C6 -1.70 -0.41 3.03; H7 -1.49 -1.15 3.82; H8 -2.53 -0.81 2.42; H9 -2.07 0.52 3.51; Co10 0.85 -4.27 1.72; Cl11 -1.32 -4.00 2.07; Cl12 2.75 -5.12 2.40; Co(s) 0.34 -0.94 -0.06; Co(s) -0.90 1.20 -0.03; Co(s) 1.56 1.19 0.03; Co(s) 1.56 -3.02 0.00; Co(s) 2.83 -5.24 0.17; Co(s) -0.89 -3.07 0.11; Co(s) 0.32 -5.34 -0.08; Co(s) -2.14 -5.23 0.08"}}, "notes": ["Al(CH3)2Cl* has no energy, as it relaxed to Al(CH3)2* + Cl*.", "Past the top further bonds part, to give Al(CH3)Cl* + CoCl* + CH3*, so the path doesn't end at the equation's products, and any backward rate follows only from detailed balance."], "run_times": ["a search for a fragment's poses with the learned potential PET-MAD (73 atoms): 782 s on 16 vCPUs (AMD EPYC).", "a search for a step's saddles with the learned potential PET-MAD (76 atoms): 3,172 s on 16 vCPUs (AMD EPYC).", "rev-vdW-DF2 search for a saddle and its ends in our DFT code, with the learned potential PET-MAD choosing the steps (76 atoms): 15,610 s on 16 vCPUs (Intel Xeon).", "rev-vdW-DF2 relaxation of a slab in our DFT code (64 atoms): 82 s on 16 vCPUs (Intel Xeon).", "rev-vdW-DF2 single point on a slab in our DFT code, with a search for lower electronic states, 3 runs (64 to 76 atoms): 138 to 294 s each on 16 vCPUs (AMD EPYC, Intel Xeon).", "r²SCAN+rVV10 single point on a slab in our DFT code, with a search for lower electronic states, 2 runs (64 to 76 atoms): 241 to 848 s each on 16 vCPUs (AMD EPYC, Intel Xeon).", "optB88-vdW single point on a slab in our DFT code, with a search for lower electronic states, 2 runs (64 to 76 atoms): 277 to 354 s each on 16 vCPUs (Intel Xeon).", "RPBE single point on a slab in our DFT code, with a search for lower electronic states, 2 runs (64 to 76 atoms): 124 to 153 s each on 16 vCPUs (AMD EPYC).", "searches for saddles and their ends with a learned potential, and not DFT (76 atoms): 28 s on one shared H100.", "rev-vdW-DF2 relaxation of a held top in our DFT code, with the learned potential PET-MAD choosing the steps (76 atoms): 111 s on 16 vCPUs (AMD EPYC).", "rev-vdW-DF2 force constants of an adsorbate by finite differences in our DFT code, 2 runs (76 atoms): 1,562 to 1,988 s each on 16 vCPUs (Intel Xeon)."]}